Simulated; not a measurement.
{"formula": "Fr2KTmCl6", "space_group": "Fm-3m", "property": "band gap", "method": {"name": "HSE06, without phonons or spin–orbit coupling, but for the values that name the coupling", "program": "our DFT code", "known_error": "In our tests on 19 halides to which it gave over 6 eV, HSE06 was 2 eV narrower than the measured gap on average."}, "notes": ["Real 4f levels can lie within the gap, and absorb light below it.", "The remaining notes are on the crystal's structure and ground state.", "Nearly all the compounds of Fr from which the hull is built are copies of like elements' compounds, so a missing competing phase is likelier than usual.", "Tm is calculated as trivalent, with its 4f electrons held in the core, so their moment and levels are left out. Its PAW file is pslibrary's, regenerated with an added f projector that was set by agreement with VASP.", "Tm's empty 4f level may really lie below the conduction band, and narrow the gap.", "The ground state's values with spin–orbit coupling are our DFT code's without it, plus the changes that VASP finds in r²SCAN, since our DFT code can't add it with our PAW files that hold 4f electrons in the core."], "values": {"band_gap_eV": 6.43, "gap_type": "direct", "valence_top_at": "Γ", "conduction_bottom_at": "Γ", "least_direct_gap_eV": 6.43, "band_gap_with_spin_orbit_eV": 6.4, "least_direct_gap_with_spin_orbit_eV": 6.4}, "structure": {"cell": {"a": 11.03}, "sites": [["Fr", "8c", 0.25, 0.25, 0.25], ["K", "4a", 0, 0, 0], ["Tm", "4b", 0.5, 0.5, 0.5], ["Cl", "24e", 0.2665, 0, 0]], "relaxed_in": "r²SCAN+rVV10", "starting_structure": "a guess, made by putting other elements into another crystal's structure, with its cell estimated from like compounds, by learned potentials and a fit to DFT's volumes"}, "ground_state": {"method": "r²SCAN+rVV10", "program": "our DFT code", "energy_above_hull_meV_per_atom": 0, "band_gap_eV": 5.73, "band_gap_with_spin_orbit_eV": 5.7, "magnetic_order_without_4f_moments": "none"}, "notes_on_the_results": {"notes": ["The gap with spin–orbit coupling is HSE06's, less the 0.03 eV that the coupling takes from the gap in VASP's r²SCAN on this structure. That is only an estimate. The least direct gap with it is estimated in the same way. The coupling can't be added in our DFT code, since our PAW files with 4f electrons in the core are only scalar-relativistic."]}, "run_times": {"this_property": ["Our DFT code, HSE06 single point with band energies (10 atoms, 16 k-points, bands at 2 k-points): 99 s on 16 vCPUs (Intel Xeon)."]}}